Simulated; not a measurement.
{"formula": "CaMg2Au2Zn2", "space_group": "R-3m", "property": "Mössbauer parameters", "of": {"nucleus": "197Au"}, "method": {"name": "r²SCAN", "program": "dft", "known_error": "Those of linear gold(I) were 11 to 38% too small, and those of square-planar gold(III) up to 1.9 mm/s off, most of all where the measured one is near zero."}, "notes": ["Spin–orbit coupling is left out, which can move the gradients at and beside Au. In our tests it moved some heavy elements' by next to nothing, and Bi's in Bi₂Se₃ by over half.", "The line was fitted to shifts from −1.47 to +2.45 mm/s, so one outside that range may be further off."], "values": {"sites": {"Au": {"isomer_shift_mm_per_s": null, "quadrupole_splitting_mm_per_s": 2.25, "Vzz_1e21_V_per_m2": 21.2, "asymmetry": 0, "Vzz_axis": "along c (towards a neighbouring Mg)"}}}, "structure": {"cell": {"a": 4.488, "c": 24.463}, "sites": [["Ca", "3a", 0, 0, 0], ["Mg", "6c", 0, 0, 0.1329], ["Au", "6c", 0, 0, 0.2465], ["Zn", "6c", 0, 0, 0.4135]], "relaxed_in": "r²SCAN", "starting_structure": "a calculated one from the Alexandria database"}, "ground_state": {"method": "r²SCAN", "program": "dft", "energy_above_hull_meV_per_atom": 28, "magnetic_order": "none"}, "notes_on_the_results": {"notes": ["The parameters are for atoms at rest. Velocities are for the γ ray of 77.3 keV. The splitting has the sign of eQVzz, for the ground level's tabulated quadrupole moment Q of +547 mb (Stone, IAEA, INDC(NDS)-0833, 2021).", "At Au the isomer shift comes out as +5.05 mm/s.", "By Löwdin's projections in the DFT code, Au's d orbitals hold 9.78 electrons, and dxy + dx²−y² − (dxz + dyz)/2 − dz² is −0.02, with z along the axis of Vzz. These counts move charge from anions to cations, so they compare only between sites with like neighbours, and to about 0.03 electron. A positive imbalance makes Vzz more positive, but uneven p orbitals, which aren't counted, often outweigh it.", "The isomer shift is against a source in Pt, from the density at the nucleus by a straight line that is fitted to the measured shifts of 12 sites. It misses those by nearly a fifth of their range, so the shift isn't given as a value."]}, "run_times": {"this_property": ["r²SCAN single point with electric field gradients (7 atoms, 2,916 k-points): 49 s on 4 vCPUs (Intel Xeon).", "r²SCAN single point with electric field gradients on a coarser k-mesh as a check (7 atoms, 1,372 k-points): 64 s on 4 vCPUs (Intel Xeon).", "r²SCAN single point (7 atoms, 722 k-points): 20 s on 4 vCPUs (AMD EPYC).", "Together these used 8.9 vCPU-minutes."]}}